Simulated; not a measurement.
{"formula": "Zr3Ru2Au", "space_group": "P4/mmm", "property": "optical response and colour of a metal", "method": {"name": "r²SCAN", "program": "dft", "known_error": "In our tests on 21 metals, its reflectance near 633 nm missed the measured one by 4 percentage points in the median, but by 19 to 28 in copper, TiN and AuAl₂, and in an earlier test by 38 in VN."}, "notes": ["The spectrum is that of independent particles, without local fields or spin–orbit coupling. The free electrons' damping isn't calculated, but taken as 0.1 eV. The transitions between bands are smeared by 0.1 eV, and their lifetimes, which would smooth peaks and dips, are left out.", "A reflectance is a flat surface's at normal incidence, and the colour is that of its mirror reflection in daylight. They and ε are means over polarisations. The film is free-standing and has that mean ε, and the sunlight is AM1.5G. The sphere is far smaller than the wavelength, and a value for a range is a mean over photon energy. The dip is the lowest clear local minimum from 390 to 750 nm, and its place is only rough.", "The lowest plasmon is taken as the first energy at which ε₁ rises through zero with an ε₂ under 2, or under 5 if that zero is sharp. The strongest peak of energy loss can lie far higher. Over 8 eV ε₁ often grazes zero, so the plasmon can be many eV wide, and another zero could have counted. Its energy hasn't been tested against measurement."], "structure": {"cell": {"a": 3.243, "c": 10.397}, "sites": [["Zr", "1a", 0, 0, 0], ["Zr", "2g", 0, 0, 0.3163], ["Ru", "2h", 0.5, 0.5, 0.1587], ["Au", "1d", 0.5, 0.5, 0.5]], "relaxed_in": "r²SCAN", "starting_structure": "a calculated one from the Alexandria database"}, "values": {"unscreened_plasma_energy_of_free_electrons_eV": 4.4, "least_unscreened_plasma_energy_over_polarisations_eV": 3.38, "polarisation_of_plasmon_and_onset": "across c", "lowest_plasmon_eV": 12.27, "interband_onset_eV": null, "reflectance_percent": {"450 nm": 46, "550 nm": 51, "633 nm": 54, "650 nm": 55}, "permittivity_at_633_nm": {"ε1": -0.12, "ε2": 20}, "dip_in_reflectance": {"wavelength_nm": 400, "reflectance_percent": 43}, "interband_ε2": {"0.5 eV": 45, "0.75 eV": 42, "1 eV": 45, "1.25 eV": 34, "1.5 eV": 27, "2 eV": 20, "3 eV": 14, "5 eV": 11}, "plasmonic_quality_−ε1/ε2_at_633_nm": 0.01, "colour_CIELAB": {"L*": 76, "a*": 3, "b*": 6, "C*": 6}, "sunlight_absorbed_by_an_opaque_piece_percent": 42, "daylight_through_a_10_nm_film_percent": 26, "width_of_hyperbolic_range_eV": 0.0, "absorption_of_a_small_sphere_in_water_um2_per_um3": {"400 to 700 nm": 14, "700 to 1350 nm": 4.8}, "mean_interband_ε2_from_800_to_2500_nm": 38}, "ground_state": {"method": "r²SCAN", "program": "dft", "energy_above_hull_meV_per_atom": 51, "magnetic_order": "none"}, "notes_on_the_results": {"notes": ["The free electrons' plasma energy is 4.40 eV (4.8 across c and 3.4 along c). The plasmon is given for light polarised across c, where the crystal conducts best. That polarisation's ε₁ first rises through zero at 1.81 eV, but with an ε₂ of 21 that is too damped to count as a plasmon. The lowest zero that is sharp, or has little loss, is the plasmon at 12.27 eV.", "Up to 8 eV, the mean ε₂ of the transitions between bands has a local peak of 19 at 3.9 eV. For light polarised across c, the ε₂ of the transitions between bands is already over 1 at 0.3 eV, the lowest energy that is looked at, so no onset is given. A clear window, in which it stays under 1 just above the plasmon, is looked for only where the plasmon lies under 5 eV.", "At 633 nm, by axis, ε is 1.3 + 21i across c and −3.0 + 18i along c.", "The absorption of a small sphere of it in water has no strong, clear peak between 0.5 and 5 eV, but rises to 49 μm² per μm³ by 5 eV. The sphere's plasmon needs ε₁ near −3.5 and a small ε₂.", "From 0.52 eV to 1.08 eV, ε₁ is negative for one polarisation and positive for another, and that is the widest of several such stretches. But to count as hyperbolic it has to be larger in size than ε₂ in both, and no such range is 0.05 eV wide. Within that stretch it comes nearest at 0.66 eV, where ε is −23 + 36i across c and 11 + 66i along c."]}, "run_times": {"this_property": ["r²SCAN single point with independent-particle optics (6 atoms, 588 k-points, 147-point k-mesh for the optics, 103 bands, k·p interpolation between the k-points): 33 s on 4 vCPUs (AMD EPYC)."]}}